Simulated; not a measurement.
{"formula": "Sc2FeGa3", "space_group": "P6_3/mmc", "property": "magnetic moments under pressure", "method": {"name": "r²SCAN, from cells of slightly less and more volume with the shape and atoms relaxed, at 0 K", "program": "dft", "known_error": "In our tests of r²SCAN on three strongly magnetic metals, the net moment's fall with pressure was within 12% of the measured one in two of them, but three times too small in YFe₂, and in 29 crystals whose d ln m/d ln V was 1 or more, another meta-GGA found no magnetic order in half, and typically differed by a factor of two in the rest."}, "notes": ["The remaining notes are on the crystal's structure and ground state.", "r²SCAN puts the magnetic metals Cr, Fe and Co too low in energy beside many of their compounds, so one that has been made can seem unstable, most of all where that element is among its competing phases.", "r²SCAN can give a metal moments that are too large, or that the real one lacks, and can choose the wrong order."], "caution": "Some of these results are doubtful; see the notes after them.", "values": {"log_moment_slope_with_log_volume": 1.15, "hydrostatic_bulk_modulus_GPa": 96.4}, "structure": {"cell": {"a": 5.259, "c": 8.262}, "sites": [["Sc", "4f", "1/3", "2/3", 0.0558], ["Fe", "2a", 0, 0, 0], ["Ga", "6h", 0.8326, 0.6652, 0.25]], "relaxed_in": "r²SCAN", "starting_structure": "a calculated one from the Alexandria database"}, "ground_state": {"method": "r²SCAN", "program": "dft", "energy_above_hull_meV_per_atom": 42, "magnetic_order": "antiferromagnetic"}, "notes_on_the_results": {"notes": ["With 2% less and more volume (steps of 0.02 in ln V), and the shape and atoms relaxed, in the same magnetic order, the pressure changes by +2.01 and −1.85 GPa, which is a bulk modulus of 96.4 GPa. Each 1% of volume changes a by 0.35% and c by 0.29%.", "The integral of the spin density's size, which is 0.56 μB per atom, changes by −2.42% when squeezed and by +2.18% when stretched, so d ln m/d ln V is 1.15.", "Its elastic constants didn't settle whether the structure is mechanically stable, and these results are for it with its symmetry kept.", "The remaining notes are on the crystal's structure and ground state.", "In its magnetic order, a distortion strains the crystal by up to 0.6% and shifts atoms by up to 0.02 Å, which is averaged out in the structure that is given."]}, "run_times": {"this_property": ["r²SCAN relaxation in a fixed cell, 8 runs (24 atoms, 224 k-points, spin-polarised): from 31 s (1 step) to 72 s (4 steps) on 16 vCPUs (AMD EPYC), summing to 7.0 min."]}}